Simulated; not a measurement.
{"formula": "C6H6KNaO7", "space_group": "P-1", "property": "electric field gradients and quadrupole couplings", "method": {"name": "r²SCAN+rVV10", "program": "dft", "known_error": "In our tests on 74 crystals, 83 quadrupole couplings of various elements lay typically 10% from the measured ones, and within 25% four times in five, though small ones can be far off."}, "notes": ["The gradients are for atoms at rest. Vzz is the tensor's principal value of largest size. A coupling is the size of eQVzz/h, for the isotope's tabulated quadrupole moment Q (Stone, IAEA, INDC(NDS)-0833, 2021). A site's number counts its element's sites in the structure's order.", "Our tests had no ²H. Where water or a CH₃, NH₃ or NH₄ group turns, a measured coupling is an average, and can be far smaller.", "The remaining notes are on the crystal's structure and ground state.", "The gap in r²SCAN+rVV10 is typically 20 to 30% too narrow, by our tests."], "caution": "Some of these results are doubtful; see the notes after them.", "structure": {"cell": {"a": 5.808, "b": 8.194, "c": 10.039, "alpha": 72.94, "beta": 76.57, "gamma": 71.22}, "sites": [["K", "2i", 0.1904, 0.2036, 0.7125], ["Na", "2i", 0.2645, 0.8768, 0.5531], ["H", "1a", 0, 0, 0], ["H", "1h", 0.5, 0.5, 0.5], ["H", "2i", 0.0928, 0.5966, 0.6584], ["H", "2i", 0.2002, 0.3861, 0.0022], ["H", "2i", 0.412, 0.6375, 0.8305], ["H", "2i", 0.3655, 0.558, 0.0981], ["H", "2i", 0.4351, 0.2019, 0.0668], ["C", "2i", 0.0892, 0.1518, 0.107], ["C", "2i", 0.2143, 0.3456, 0.2229], ["C", "2i", 0.2431, 0.275, 0.0933], ["C", "2i", 0.2517, 0.1899, 0.354], ["C", "2i", 0.4079, 0.533, 0.3073], ["C", "2i", 0.4046, 0.451, 0.1916], ["O", "2i", 0.0259, 0.5385, 0.7525], ["O", "2i", 0.0421, 0.8975, 0.7818], ["O", "2i", 0.1114, 0.1044, 0.9919], ["O", "2i", 0.0817, 0.1971, 0.4588], ["O", "2i", 0.3541, 0.6947, 0.2919], ["O", "2i", 0.4451, 0.0663, 0.349], ["O", "2i", 0.4796, 0.419, 0.4222]], "relaxed_in": "r²SCAN+rVV10", "starting_structure": "a measured one from the Crystallography Open Database"}, "values": {"sites": {"K": {"Vzz_1e21_V_per_m2": -1.48, "asymmetry": 0.7, "isotope": "39K", "quadrupole_coupling_size_MHz": 2.15, "highest_NQR_line_MHz": 1.16}, "Na": {"Vzz_1e21_V_per_m2": -0.7, "asymmetry": 0.68, "Vzz_axis": "at 19° to its shortest bond (to O)", "isotope": "23Na", "quadrupole_coupling_size_MHz": 1.75, "highest_NQR_line_MHz": 0.941}, "H1": {"Vzz_1e21_V_per_m2": 0.33, "asymmetry": 0.86, "isotope": "2H", "quadrupole_coupling_size_MHz": 0.023, "highest_NQR_line_MHz": 0.022}, "H2": {"Vzz_1e21_V_per_m2": 0.28, "asymmetry": 0.81, "isotope": "2H", "quadrupole_coupling_size_MHz": 0.02, "highest_NQR_line_MHz": 0.019}, "H3": {"Vzz_1e21_V_per_m2": 3.66, "asymmetry": 0.15, "isotope": "2H", "quadrupole_coupling_size_MHz": 0.253, "highest_NQR_line_MHz": 0.199}, "H4": {"Vzz_1e21_V_per_m2": 2.69, "asymmetry": 0.05, "isotope": "2H", "quadrupole_coupling_size_MHz": 0.186, "highest_NQR_line_MHz": 0.142}, "H5": {"Vzz_1e21_V_per_m2": 2.66, "asymmetry": 0.03, "isotope": "2H", "quadrupole_coupling_size_MHz": 0.184, "highest_NQR_line_MHz": 0.139}, "H6": {"Vzz_1e21_V_per_m2": 2.76, "asymmetry": 0.03, "isotope": "2H", "quadrupole_coupling_size_MHz": 0.191, "highest_NQR_line_MHz": 0.145}, "H7": {"Vzz_1e21_V_per_m2": 2.7, "asymmetry": 0.05, "isotope": "2H", "quadrupole_coupling_size_MHz": 0.186, "highest_NQR_line_MHz": 0.142}, "C1": {"Vzz_1e21_V_per_m2": 4.01, "asymmetry": 0.5}, "C2": {"Vzz_1e21_V_per_m2": 3.21, "asymmetry": 0.21}, "C3": {"Vzz_1e21_V_per_m2": 0.7, "asymmetry": 0.77}, "C4": {"Vzz_1e21_V_per_m2": 4.13, "asymmetry": 0.28}, "C5": {"Vzz_1e21_V_per_m2": 3.98, "asymmetry": 0.63}, "C6": {"Vzz_1e21_V_per_m2": -0.86, "asymmetry": 0.67}, "O1": {"Vzz_1e21_V_per_m2": -16.5, "asymmetry": 0.89, "isotope": "17O", "quadrupole_coupling_size_MHz": 10.2, "highest_NQR_line_MHz": 2.75}, "O2": {"Vzz_1e21_V_per_m2": -14.1, "asymmetry": 0.3, "isotope": "17O", "quadrupole_coupling_size_MHz": 8.7, "highest_NQR_line_MHz": 2.57}, "O3": {"Vzz_1e21_V_per_m2": 11.0, "asymmetry": 0.56, "isotope": "17O", "quadrupole_coupling_size_MHz": 6.78, "highest_NQR_line_MHz": 1.93}, "O4": {"Vzz_1e21_V_per_m2": -11.3, "asymmetry": 0.68, "isotope": "17O", "quadrupole_coupling_size_MHz": 7.0, "highest_NQR_line_MHz": 1.95}, "O5": {"Vzz_1e21_V_per_m2": -15.2, "asymmetry": 0.07, "isotope": "17O", "quadrupole_coupling_size_MHz": 9.43, "highest_NQR_line_MHz": 2.83}, "O6": {"Vzz_1e21_V_per_m2": -13.1, "asymmetry": 0.49, "isotope": "17O", "quadrupole_coupling_size_MHz": 8.13, "highest_NQR_line_MHz": 2.34}, "O7": {"Vzz_1e21_V_per_m2": 10.5, "asymmetry": 0.41, "isotope": "17O", "quadrupole_coupling_size_MHz": 6.53, "highest_NQR_line_MHz": 1.9}}}, "ground_state": {"method": "r²SCAN+rVV10", "program": "dft", "energy_above_hull_meV_per_atom": 121, "magnetic_order": "none"}, "notes_on_the_results": {"notes": ["Where the asymmetry is near 1, Vzz's sign and axis say little.", "The remaining notes are on the crystal's structure and ground state.", "Its volume ends 5% smaller than in the measured structure from which it began."]}, "run_times": {"this_property": ["r²SCAN+rVV10 single point with electric field gradients (42 atoms, 105 k-points): 26 s on 16 vCPUs (AMD EPYC)."]}}